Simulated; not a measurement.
{"formula": "Sc5NCl8", "space_group": "C2/m", "property": "orbital make-up of the electronic states", "method": {"name": "r²SCAN, with Löwdin's projections of the states", "program": "our DFT code", "known_error": "In our tests on 61 crystals, our DFT code and VASP agreed within 0.05 eV on a centre and 1 point on a share nine times in ten, but another choice of orbitals often changes a share by 10 to 60% of itself, and typically moves a centre by 0.1 eV, or by 0.3 for an early metal's d and 0.7 for a metal's p."}, "notes": ["Our DFT code projects the states on free atoms' orbitals, made orthogonal by Löwdin's method, and our own script averages over energy, so counts and shares are approximate.", "A shell's centre is the mean energy of the middle 80% of its filled states, over all its element's atoms, and its marks are the means around their 10% and 90% points. Its count includes its share of the bonds, so a formally empty shell has one too.", "What a shell has below the lowest energy that is counted, as in the 2s bands of N, O and F, is left out, so its count can be short.", "Energies are from the Fermi level, and states are counted down to −12 eV. A shell may have gaps between its marks, so its centre is a mean and needn't be a level. Weight in a distant band can pull a mark far out, and the centre too.", "Densities of states are of both spins, and are converged to about 5%, except beside narrow peaks and in dips. Those at the Fermi level are averaged over about 0.1 eV, so beside a steep edge they take in its tail.", "The rest of the states lies in shells that aren't named, such as most elements' outer s, or in no orbital, as between the atoms. Most metals' empty p shells aren't projected on, so their neighbours' counts and shares take in part of that weight.", "The d shell of Sc is wide enough to take in part of the neighbours' states, so its weight in the filled states and at the Fermi level can be too high.", "The remaining notes are on the crystal's structure and ground state.", "Without a U, r²SCAN can turn an insulating oxide or halide with moments into a metal.", "r²SCAN can give a metal moments that are too large, or that the real one lacks, and can choose the wrong order."], "values": {"filled_shells": {"Sc 3d": {"electrons_per_atom": 1.6, "centre_eV": -3.41, "lower_mark_eV": -6.8, "upper_mark_eV": -0.2}, "N 2p": {"electrons_per_atom": 4.2, "centre_eV": -4.66, "lower_mark_eV": -5.6, "upper_mark_eV": -4.4}, "Cl 3p": {"electrons_per_atom": 5.4, "centre_eV": -5.95, "lower_mark_eV": -7.2, "upper_mark_eV": -4.8}}, "states_at_the_fermi_level_per_eV_per_atom": 0.28, "mean_states_per_eV_per_atom_in_ranges_from_the_fermi_level": {"−1.5 to 0 eV": 0.19, "−0.3 to 0 eV": 0.27, "0 to 0.3 eV": 0.28, "0 to 1.5 eV": 0.53}, "shares_at_the_fermi_level_percent": {"Sc 3d": 89, "Cl 3p": 7, "N 2p": 1, "the rest": 4}, "states_at_the_fermi_level_per_eV_per_atom_of_its_element": {"Sc 3d": 0.69, "N 2p": 0.033, "Cl 3p": 0.032}}, "structure": {"cell": {"a": 17.919, "b": 3.509, "c": 12.024, "beta": 130.04}, "sites": [["Sc", "2a", 0, 0, 0], ["Sc", "4i", 0.1572, 0, 0.6682], ["Sc", "4i", 0.4897, 0, 0.6114], ["N", "2c", 0, 0, 0.5], ["Cl", "4i", 0.0258, 0, 0.2354], ["Cl", "4i", 0.303, 0, 0.4394], ["Cl", "4i", 0.3287, 0, 0.1662], ["Cl", "4i", 0.3679, 0, 0.8929]], "relaxed_in": "r²SCAN", "starting_structure": "a calculated one from the Materials Project"}, "ground_state": {"method": "r²SCAN", "program": "our DFT code", "energy_above_hull_meV_per_atom": 1, "magnetic_order": "ferromagnetic"}, "notes_on_the_results": {"notes": ["Within 1.5 eV of the Fermi level the density of states, per eV and atom and averaged over about 0.1 eV, is highest (0.97) at the upper end of that range. Unaveraged, it is under 0.002, as in a gap or a very light band, from about −4.12 to −1.02 eV."]}, "run_times": {"this_property": ["Our DFT code, r²SCAN single point with density of states, 2 runs (14 atoms, 11×11×11 k-mesh, 20×20×20 k-mesh for the density of states, spin-polarised): 9.2 to 12 min each on 16 vCPUs (AMD EPYC).", "Our DFT code, r²SCAN single point with density of states (14 atoms, 16×16×16 k-mesh, 20×20×20 k-mesh for the density of states, spin-polarised): 11 min on 32 vCPUs (AMD EPYC).", "Together these used 11 vCPU-hours."]}}